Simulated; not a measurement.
{"formula": "Hf4NiRu3", "space_group": "Pmmm", "property": "orbital make-up of the electronic states", "method": {"name": "r²SCAN, with Löwdin's projections of the states", "program": "our DFT code", "known_error": "In our tests on 61 crystals, our DFT code and VASP agreed within 0.05 eV on a centre and 1 point on a share nine times in ten, but another choice of orbitals often changes a share by 10 to 60% of itself, and typically moves a centre by 0.1 eV, or by 0.3 for an early metal's d and 0.7 for a metal's p."}, "notes": ["Our DFT code projects the states on free atoms' orbitals, made orthogonal by Löwdin's method, and our own script averages over energy, so counts and shares are approximate.", "A shell's centre is the mean energy of the middle 80% of its filled states, over all its element's atoms, and its marks are the means around their 10% and 90% points. Its count includes its share of the bonds, so a formally empty shell has one too.", "Energies are from the Fermi level, and states are counted down to −12 eV, or −17 for Hf 5d. A shell may have gaps between its marks, so its centre is a mean and needn't be a level. Weight in a distant band can pull a mark far out, and the centre too.", "Densities of states are of both spins, and are converged to about 5%, except beside narrow peaks and in dips. Those at the Fermi level are averaged over about 0.1 eV, so beside a steep edge they take in its tail.", "The rest of the states lies in shells that aren't named, such as most elements' outer s, or in no orbital, as between the atoms. Most metals' empty p shells aren't projected on, so their neighbours' counts and shares take in part of that weight.", "These states are calculated without spin–orbit coupling, which would split Hf 5d.", "The remaining notes are on the crystal's structure and ground state.", "r²SCAN can give a metal moments that are too large, or that the real one lacks, and can choose the wrong order."], "values": {"filled_shells": {"Hf 5d": {"electrons_per_atom": 2.9, "centre_eV": -2.98, "lower_mark_eV": -4.8, "upper_mark_eV": -0.9}, "Ni 3d": {"electrons_per_atom": 8.7, "centre_eV": -2.7, "lower_mark_eV": -3.9, "upper_mark_eV": -1.5}, "Ru 4d": {"electrons_per_atom": 7.4, "centre_eV": -2.91, "lower_mark_eV": -4.5, "upper_mark_eV": -1.6}}, "states_at_the_fermi_level_per_eV_per_atom": 0.29, "mean_states_per_eV_per_atom_in_ranges_from_the_fermi_level": {"−1.5 to 0 eV": 0.43, "−0.3 to 0 eV": 0.34, "0 to 0.3 eV": 0.39, "0 to 1.5 eV": 0.77}, "shares_at_the_fermi_level_percent": {"Hf 5d": 47, "Ru 4d": 19, "Ni 3d": 15, "the rest": 19}, "states_at_the_fermi_level_per_eV_per_atom_of_its_element": {"Hf 5d": 0.28, "Ni 3d": 0.36, "Ru 4d": 0.15}}, "structure": {"cell": {"a": 3.223, "b": 4.549, "c": 9.103}, "sites": [["Hf", "1a", 0, 0, 0], ["Hf", "1c", 0, 0, 0.5], ["Hf", "2r", 0, 0.5, 0.2472], ["Ni", "1f", 0.5, 0.5, 0], ["Ru", "1h", 0.5, 0.5, 0.5], ["Ru", "2s", 0.5, 0, 0.2487]], "relaxed_in": "r²SCAN", "starting_structure": "a calculated one from the Alexandria database"}, "ground_state": {"method": "r²SCAN", "program": "our DFT code", "energy_above_hull_meV_per_atom": 55, "magnetic_order": "antiferromagnetic"}, "notes_on_the_results": {"notes": ["Within 1.5 eV of the Fermi level the density of states, per eV and atom and averaged over about 0.1 eV, is highest (1.17) at +1.35 eV. Within 1.5 eV of the Fermi level it is lowest (0.28) at −0.85 eV."]}, "run_times": {"this_property": ["Our DFT code, r²SCAN single point with density of states (16 atoms, 7×7×7 k-mesh, 13×13×13 k-mesh for the density of states, spin-polarised): 7.6 min on 16 vCPUs (Intel Xeon)."]}}